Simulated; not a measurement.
{"formula": "La2TeO5", "space_group": "P2_1/c", "property": "effective masses", "method": {"name": "r²SCAN without spin–orbit coupling or phonons, as the bare bands' conductivity masses, averaged over each edge's carriers at 300 K", "program": "The DFT code and BoltzTraP2 26.3.1", "known_error": "In our tests against HSE06 with spin–orbit coupling, r²SCAN's mean masses were 8% off for the electrons of 12 semiconductors and 13% off for the holes of nine, which were mostly too light."}, "notes": ["A carrier's mass is the harmonic mean over directions.", "The distance to the next band is the least at one k-point, among the states within 0.1 eV of the edge.", "Spin–orbit coupling on its heavy atoms can change the masses markedly.", "Coordinates of k are in the reciprocal axes of the conventional cell.", "The remaining notes are on the crystal's structure and ground state.", "The gap in r²SCAN is typically 20 to 30% too narrow, by our tests."], "structure": {"cell": {"a": 10.164, "b": 7.423, "c": 6.91, "beta": 100.26}, "sites": [["La", "4e", 0.0341, 0.1219, 0.2485], ["La", "4e", 0.3708, 0.13, 0.0776], ["Te", "4e", 0.2847, 0.6014, 0.0945], ["O", "4e", 0.0852, 0.6493, 0.9361], ["O", "4e", 0.1318, 0.1074, 0.9546], ["O", "4e", 0.2859, 0.0758, 0.3874], ["O", "4e", 0.3864, 0.7249, 0.4927], ["O", "4e", 0.4225, 0.0644, 0.7485]], "relaxed_in": "r²SCAN", "starting_structure": "a calculated one from the Alexandria database"}, "values": {"electron_mass_mₑ": 2.4, "electron_masses_by_direction_mₑ": {"along c": 1.4, "normal to the bc plane": 3.3, "along b": 3.9}, "electron_density_of_states_mass_mₑ": 2.9, "effective_density_of_conduction_states_at_300_K_per_cm3": 1.3e+20, "conduction_bottom_at": "Γ", "distance_to_the_next_conduction_band_eV": 0.0, "hole_mass_mₑ": 2.5, "hole_masses_by_direction_mₑ": {"at 10° from [101]": 1.0, "along b": 5.2, "at 12° from [10−1]": 15}, "hole_density_of_states_mass_mₑ": 5.5, "effective_density_of_valence_states_at_300_K_per_cm3": 3.3e+20, "valence_top_at": "near k = (0.08, 0, 0.33)", "distance_to_the_next_valence_band_eV": 0.0}, "ground_state": {"method": "r²SCAN", "program": "dft", "energy_above_hull_meV_per_atom": 92, "magnetic_order": "none"}, "run_times": {"this_property": ["r²SCAN single point with band energies, 6 runs (32 atoms, 24 k-points): from 21 s (bands at 39 k-points) to 92 s (bands at 320 k-points) on 16 vCPUs (AMD EPYC), summing to 5.0 min.", "r²SCAN single point with band energies (32 atoms, 24 k-points, bands at 1 k-point): 52 s on 4 vCPUs (Intel Xeon).", "BoltzTraP2, band interpolation and Boltzmann transport (32 atoms, 8 bands, 705 irreducible k-points): 20 s on 4 vCPUs (Intel Xeon).", "Together these used 85 vCPU-minutes."]}}